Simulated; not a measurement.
{"formula": "Tl2HgSiSe4", "space_group": "I-42m", "property": "refractive index and optical absorption", "method": {"name": "r²SCAN+rVV10 by independent particles, moved to HSE06's gap, without excitons, local fields, phonons or spin–orbit coupling", "program": "dft", "known_error": "In our tests on 54 crystals with direct gaps over 1.2 eV, it missed the refractive index measured below the gap by 3% on average, while Abbe numbers were about a quarter too high, and absorption near the edge was often only half the measured."}, "notes": ["If p, d or f levels of Tl and Hg form a band edge, spin–orbit coupling mixes them, which can brighten a weak or forbidden transition, though not one that parity forbids, and can shrink the spread between polarisations.", "The onsets share the error of HSE06's gap. In our tests on 56 compounds of Tl, Pb or Bi, HSE06 without spin–orbit coupling missed the measured gap by 0.5 eV on average, and was usually too wide.", "Coordinates of k are in the reciprocal axes of the conventional cell.", "The remaining notes are on the crystal's structure and ground state.", "Without spin–orbit coupling, a narrow gap in r²SCAN+rVV10 of a compound of Sb, Te, Hg or Tl can be too wide as well as too narrow.", "With spin–orbit coupling a gap in r²SCAN+rVV10 is usually too narrow, so it needn't be nearer the real one than the gap without."], "caution": "Some of these results are doubtful; see the notes after them.", "values": {"refractive_index_at_long_wavelengths": 2.97, "electronic_permittivity": 8.82, "refractive_index_at_589_nm": 3.69, "refractive_index_at_589_nm_by_polarisation": {"across c": 3.73, "along c": 3.62}, "birefringence_at_long_wavelengths": 0.158, "birefringence_at_589_nm": 0.109, "abbe_number": null, "onset_of_direct_absorption_at_1_per_μm_eV": 1.96, "onset_above_band_gap_eV": 0.64, "onset_of_direct_absorption_at_10_per_μm_eV": 2.27, "direct_absorption_at_589_nm_per_μm": 4.5, "efficiency_of_an_ideal_solar_cell_0.5_μm_thick_by_direct_absorption_percent": 15.2}, "structure": {"cell": {"a": 7.969, "c": 6.744}, "sites": [["Tl", "4c", 0, 0.5, 0], ["Hg", "2a", 0, 0, 0], ["Si", "2b", 0, 0, 0.5], ["Se", "8i", 0.1627, 0.1627, 0.294]], "relaxed_in": "r²SCAN+rVV10", "starting_structure": "a calculated one from the Materials Project"}, "ground_state": {"method": "r²SCAN+rVV10", "program": "dft", "energy_above_hull_meV_per_atom": 0, "magnetic_order": "none"}, "notes_on_the_results": {"notes": ["Every transition is moved up by 0.21 eV, which makes the least direct gap 1.32 eV, as in HSE06. That is also its band gap.", "The transition across r²SCAN+rVV10's least direct gap, at the zone-boundary point k = (1, 0, 0), is forbidden or nearly so: its Kane energy 2|p|²/m is under 0.01 eV. The first transition at that point whose mean Kane energy is 1 eV or more lies 0.72 eV higher.", "Direct absorption that is under 1 per μm, but can still matter in a thick piece, begins at the least direct gap of 1.32 eV.", "Some polarisation reaches 1 per μm at 1.94 eV, and at 2.19 eV all of them do, a spread of 0.25 eV. By axis, it is first reached at 1.94 eV across c and 2.19 eV along c.", "Up to 8 eV, the mean ε₂, smoothed, has peaks of 7.9 at 2.7 eV, 12 at 4.1 eV and 13 at 4.9 eV.", "Light of 589 nm lies above the direct gap, so the index there is the real part of a complex one, which we haven't tested and which can change fast with the wavelength. The mean index rises by 0.2126 from 656 to 486 nm, for an Abbe number of 12.6, which doesn't count, since the crystal absorbs at or near those wavelengths.", "Sunlight (AM1.5G) offers 35.5 mA/cm² above the band gap of 1.32 eV, of which a film 500 nm thick on a mirror, with no reflection at its front, absorbs 16.4. With only the radiative loss of a perfect absorber with that gap, a film's efficiency would be 15.2%.", "Spin–orbit coupling, which is left out, narrows the least direct gap by 0.22 eV, and may move the onsets by as much. The absorption at 589 nm could then be much stronger."]}, "run_times": {"this_property": ["HSE06 single point with band energies (8 atoms, 4×4×4 k-mesh, bands at 2 k-points): 23 s on 16 vCPUs (AMD EPYC).", "r²SCAN+rVV10 single point with independent-particle optics, 2 runs (8 atoms, 5×5×5 k-mesh): 19 s (1 k-point for the optics, 13 empty bands) and 1.9 min (39 empty bands) on 4 vCPUs (AMD EPYC).", "Together these used 15 vCPU-minutes."]}}